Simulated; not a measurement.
{"formula": "LaHo3S6", "space_group": "P2_1/m", "property": "pair of antisites", "of": {"defect": "Ho and La on each other's sites", "charge": 0}, "method": {"name": "r²SCAN supercell, relaxed in a fixed cell", "program": "our DFT code", "known_error": "It wasn't checked against measurement; in our tests larger cells changed it by up to 0.52 eV, and may change it by more where the two atoms aren't neighbours or leave their sites."}, "notes": ["Two nearby atoms of unlike elements, from among Ho and La, were exchanged in a supercell of 60 atoms that repeats every 11.1 Å, and all atoms were relaxed in the fixed cell.", "Only the neutral defect was calculated, though in a crystal with a gap a charged one may cost less.", "An element's sites are numbered in the order in which the structure lists them.", "The remaining notes are on the crystal's structure and ground state.", "Ho is calculated as trivalent, with its 4f electrons held in the core, so their moment and levels are left out. Its PAW file is pslibrary's, regenerated with an added f projector that was set by agreement with VASP.", "The gap in r²SCAN is typically 20 to 30% too narrow, by our tests."], "structure": {"cell": {"a": 11.066, "b": 3.997, "c": 11.337, "beta": 108.82}, "sites": [["La", "2e", 0.0512, 0.25, 0.1955], ["Ho", "2e", 0.1613, 0.25, 0.588], ["Ho", "2e", 0.4451, 0.25, 0.3334], ["Ho", "2e", 0.6788, 0.25, 0.0012], ["S", "2e", 0.1211, 0.25, 0.9632], ["S", "2e", 0.393, 0.25, 0.5563], ["S", "2e", 0.478, 0.25, 0.111], ["S", "2e", 0.7298, 0.25, 0.7702], ["S", "2e", 0.8017, 0.25, 0.2513], ["S", "2e", 0.9178, 0.25, 0.5916]], "relaxed_in": "r²SCAN", "starting_structure": "a calculated one from the Materials Project"}, "values": {"energy_to_exchange_two_nearby_atoms_eV": 0.6}, "ground_state": {"method": "r²SCAN", "program": "our DFT code", "energy_above_hull_meV_per_atom": 0, "magnetic_order_without_4f_moments": "none"}, "notes_on_the_results": {"notes": ["The cheapest pair is Ho3–La (4.00 Å), whose exchange takes 0.60 eV.", "The mean distance to the atoms that were nearest to each site goes from 2.81 to 2.90 Å with La on Ho3's site (7 S, which end at 2.81 to 2.99 Å) and from 3.02 to 2.95 Å with Ho on La's site (8 S, which end at 2.82 to 3.07 Å).", "The crystal's gap in r²SCAN is 1.37 eV, and the swap leaves no level deep in it, and no free electrons or holes.", "A learned potential (PET-OMat) gave DFT its first guesses, and found no other low minimum by pushing the atoms around this pair, leaving aside any in which it goes back. Also relaxed: Ho2–La (4.13 Å), 0.27 eV higher; Ho1–La (4.39 Å), 0.37 eV higher; Ho1–La (4.22 Å), 0.41 eV higher."]}, "run_times": {"this_property": ["The learned potential PET-OMat, relaxations of a supercell with an antisite pair (60 atoms, 4 defect positions): 26 s on 16 vCPUs (AMD EPYC).", "Our DFT code, r²SCAN relaxation in a fixed cell, 5 runs (60 atoms, 6 k-points): from 26 s to 30 s (both of those: 4 steps) on 16 vCPUs, summing to 2.3 min.", "Our DFT code, r²SCAN single point, 9 runs (60 atoms): from 28 s (12 k-points) to 47 s (6 k-points, spin-polarised) on 16 vCPUs (AMD EPYC), summing to 5.4 min.", "Our DFT code, r²SCAN single point, 2 runs (20 atoms): 11 s (18 k-points) and 18 s (36 k-points) on 4 vCPUs (AMD EPYC).", "Together these used 2.2 vCPU-hours.", "Its runs, timed or not, include those on the perfect crystal."]}}